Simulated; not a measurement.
{"formula": "SrTiO3", "space_group": "I4/mcm", "property": "shifts of the vibrations at Γ with pressure", "method": {"name": "harmonic modes at Γ, from force constants by perturbation theory in r²SCAN, in cells with 2% less and more volume, with the shape and atoms relaxed", "program": "The DFT code, with our own scripts for the modes and their slopes", "known_error": "In our tests on 14 insulators without moments, half of 62 measured slopes, all under 10 cm⁻¹ per GPa, were met within 0.4, and nine in ten within 1.1."}, "notes": ["A Grüneisen parameter is −d ln ν/d ln V, and a slope is that times the frequency over the bulk modulus, both at zero pressure and 0 K.", "A line whose frequency is imaginary or zero is given no shift.", "Under 50 cm⁻¹ neither a Grüneisen parameter nor a slope counts as a value, since a small error in the forces can change them much.", "In our tests, two codes' Grüneisen parameters differed by up to 0.15 for lines above 170 cm⁻¹, and mostly by up to 0.4 for those from 90 to 150, and none under 90 was compared. For a line near 90 cm⁻¹ that pressure softens fast, they were −5.9 and −4.4.", "Polar modes are taken at their transverse frequencies.", "A negative frequency is an imaginary one.", "The remaining notes are on the crystal's structure and ground state.", "The gap in r²SCAN is typically 20 to 30% too narrow, by our tests."], "caution": "Some of these results are doubtful; see the notes after them.", "values": {"highest_mode_slope_cm-1_per_GPa": null, "highest_mode_gruneisen_parameter": null, "least_gruneisen_parameter_of_modes_from_50_cm-1": null, "modes": [{"frequency_cm-1": -88, "symmetry": "Eu", "allowed_in": "infrared", "gruneisen_parameter": null, "slope_cm-1_per_GPa": null, "kinetic_energy_and_motion": "O 65%, Ti 32%; stretches Ti–O"}, {"frequency_cm-1": -87, "symmetry": "A2u", "allowed_in": "infrared", "gruneisen_parameter": null, "slope_cm-1_per_GPa": null, "kinetic_energy_and_motion": "O 63%, Ti 34%; stretches Ti–O"}, {"frequency_cm-1": 26, "symmetry": "Eg", "allowed_in": "Raman", "gruneisen_parameter": null, "slope_cm-1_per_GPa": null, "kinetic_energy_and_motion": "O 100%"}, {"frequency_cm-1": 88, "symmetry": "A1g", "allowed_in": "Raman", "gruneisen_parameter": null, "slope_cm-1_per_GPa": null, "kinetic_energy_and_motion": "O 100%"}, {"frequency_cm-1": 139, "symmetry": "Eg", "allowed_in": "Raman", "gruneisen_parameter": null, "slope_cm-1_per_GPa": null, "kinetic_energy_and_motion": "Sr 99%"}, {"frequency_cm-1": 142, "symmetry": "B2g", "allowed_in": "Raman", "gruneisen_parameter": null, "slope_cm-1_per_GPa": null, "kinetic_energy_and_motion": "Sr 100%"}, {"frequency_cm-1": 163, "symmetry": "Eu", "allowed_in": "infrared", "gruneisen_parameter": null, "slope_cm-1_per_GPa": null, "kinetic_energy_and_motion": "Sr 49%, Ti 42%"}, {"frequency_cm-1": 167, "symmetry": "A2u", "allowed_in": "infrared", "gruneisen_parameter": null, "slope_cm-1_per_GPa": null, "kinetic_energy_and_motion": "Sr 50%, Ti 39%"}, {"frequency_cm-1": 256, "symmetry": "Eu", "allowed_in": "infrared", "gruneisen_parameter": null, "slope_cm-1_per_GPa": null, "kinetic_energy_and_motion": "O 100%"}, {"frequency_cm-1": 261, "symmetry": "B1u", "allowed_in": "neither Raman nor infrared", "gruneisen_parameter": null, "slope_cm-1_per_GPa": null, "kinetic_energy_and_motion": "O 100%"}, {"frequency_cm-1": 432, "symmetry": "A1u", "allowed_in": "neither Raman nor infrared", "gruneisen_parameter": null, "slope_cm-1_per_GPa": null, "kinetic_energy_and_motion": "Ti 100%"}, {"frequency_cm-1": 433, "symmetry": "Eu", "allowed_in": "infrared", "gruneisen_parameter": null, "slope_cm-1_per_GPa": null, "kinetic_energy_and_motion": "Ti 100%"}, {"frequency_cm-1": 444, "symmetry": "B2g", "allowed_in": "Raman", "gruneisen_parameter": null, "slope_cm-1_per_GPa": null, "kinetic_energy_and_motion": "O 100%"}, {"frequency_cm-1": 445, "symmetry": "Eg", "allowed_in": "Raman", "gruneisen_parameter": null, "slope_cm-1_per_GPa": null, "kinetic_energy_and_motion": "O 100%"}, {"frequency_cm-1": 470, "symmetry": "A2g", "allowed_in": "neither Raman nor infrared", "gruneisen_parameter": null, "slope_cm-1_per_GPa": null, "kinetic_energy_and_motion": "O 100%; stretches Ti–O"}, {"frequency_cm-1": 474, "symmetry": "B1g", "allowed_in": "Raman", "gruneisen_parameter": null, "slope_cm-1_per_GPa": null, "kinetic_energy_and_motion": "O 100%; stretches Ti–O"}, {"frequency_cm-1": 531, "symmetry": "Eu", "allowed_in": "infrared", "gruneisen_parameter": null, "slope_cm-1_per_GPa": null, "kinetic_energy_and_motion": "O 100%; stretches Ti–O"}, {"frequency_cm-1": 533, "symmetry": "A2u", "allowed_in": "infrared", "gruneisen_parameter": null, "slope_cm-1_per_GPa": null, "kinetic_energy_and_motion": "O 100%; stretches Ti–O"}, {"frequency_cm-1": 835, "symmetry": "A2g", "allowed_in": "neither Raman nor infrared", "gruneisen_parameter": null, "slope_cm-1_per_GPa": null, "kinetic_energy_and_motion": "O 100%; stretches Ti–O"}], "bulk_modulus_GPa": 186, "percent_change_of_axes_for_1_percent_of_volume": {"a": 0.35, "c": 0.3}}, "measured": ["The measured highest infrared-active phonon that isn't an LO mode is 546 cm⁻¹, at room temperature, by infrared reflectivity, on a bulk crystal, for the crystal whose published structure has space group Pm-3m (Xu et al., Nature Communications, 2024).", "A measured frequency includes anharmonicity, which a harmonic one leaves out, and a mode that the measurement doesn't see can lie higher.", "Measured on SrTiO3 (perovskite, Pm-3m): bulk modulus 174 GPa (isotropic aggregate).", "Measured on SrTiO3 (Pm-3m): bulk modulus 179 GPa.", "Measured on SrTiO3 (cubic perovskite, Pm-3m): bulk modulus 177 GPa (resonant ultrasound spectroscopy)."], "structure": {"cell": {"a": 5.518, "c": 7.827}, "sites": [["Sr", "4b", 0, 0.5, 0.25], ["Ti", "4c", 0, 0, 0], ["O", "4a", 0, 0, 0.25], ["O", "8h", 0.2333, 0.7333, 0]], "relaxed_in": "r²SCAN", "starting_structure": "a calculated one from the Open Quantum Materials Database"}, "ground_state": {"method": "r²SCAN", "program": "dft", "energy_above_hull_meV_per_atom": 0, "magnetic_order": "none"}, "notes_on_the_results": {"notes": ["An imaginary frequency means that in r²SCAN the crystal would distort along that vibration. Moving the atoms along the vibration at 88i cm⁻¹ would lower the space group to Ima2 or Fmm2, or further, depending on how its components are combined.", "No shift counts as a value, since the structure is unstable as calculated.", "Its harmonic spectrum, by frozen waves, has a mode of 87i cm⁻¹ at Γ, so the crystal may distort at 0 K, and all of this is for the undistorted structure.", "The remaining notes are on the crystal's structure and ground state.", "The crystal's relaxation began in space group Cmcm with 20 atoms in the primitive cell, and ended within 0.03 Å of the higher symmetry of space group I4/mcm."]}, "run_times": {"this_property": ["r²SCAN relaxation in a fixed cell, 5 runs (10 atoms, 7×7×7 k-mesh): from 6 s (1 step) to 13 s (3 steps) on 4 vCPUs (AMD EPYC), summing to 46 s.", "r²SCAN DFPT Γ-point phonons with their ground state, 3 runs (10 atoms, 5×5×5 k-mesh): 11 to 17 s each on 16 vCPUs (AMD EPYC), summing to 42 s.", "Together these used 14 vCPU-minutes."]}}